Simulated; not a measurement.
{"formula": "K3SbS4", "space_group": "Cmc2_1", "property": "lattice thermal conductivity", "of": {"temperature_K": 300}, "method": {"name": "the phonons' Boltzmann equation with three-phonon, four-phonon and isotope scattering, and wave-like tunnelling between branches, on forces from r²SCAN+rVV10", "program": "The DFT code, phono3py 4.13 and FourPhonon 1.3, with our own scripts for the force constants", "known_error": "In our test of r²SCAN near 300 K on 7 crystals with such strongly damped phonons, it was typically a factor of 1.4 from the measured value, and mostly too low."}, "notes": ["The conductivity is a mean over directions, for the perfect lattice as it is at 0 K, whether or not that survives to this temperature.", "The force constants were fitted to the forces in 86 randomly displaced supercells, with Born charges found by perturbation theory with r²SCAN.", "The strongest bonds set the cubic forces' share, which says little of a loosely held atom.", "The carriers' medians are weighted by the heat that each mode carries, and that of the free path needn't be the product of the other two. These medians follow whichever modes still carry the heat, so more scattering can raise them.", "Branches are counted from the lowest at each wavevector.", "The phonons' mesh has 450 wavevectors, and a listed mode's share of the heat is that of all its equivalent wavevectors together. The modes nearest Γ also stand for the longer waves that the mesh misses, so their shares, and those of the lowest frequencies, depend on the mesh. The four-phonon rates are sampled at random, so the lifetime and share of a mode that is scattered mostly that way can be far off.", "Tunnelling between branches is in the conductivity, and is left out of the shares of the heat and of the medians.", "An element's sites are numbered in the order in which the structure lists them.", "Wavevectors q are in the reciprocal axes of the conventional cell.", "The values leave out spin–orbit coupling.", "The remaining notes are on the crystal's structure and ground state.", "The gap in r²SCAN+rVV10 is typically 20 to 30% too narrow, by our tests."], "caution": "Some of these results are doubtful; see the notes after them.", "values": {"conductivity_W_per_m_K": 0.43, "conductivity_by_axis_W_per_m_K": {"a": 0.38, "b": 0.43, "c": 0.47}, "isotopically_pure_conductivity_W_per_m_K": 0.43, "conductivity_in_100_nm_grains_W_per_m_K": 0.42, "conductivity_by_axis_within_one_100_nm_grain_W_per_m_K": {"a": 0.38, "b": 0.42, "c": 0.46}, "frequency_below_which_heat_is_carried_in_100_nm_grains_cm-1": {"50%": 50, "90%": 143}, "percent_of_heat_by_the_lowest_three_branches_in_100_nm_grains": 43, "lattice_thermal_diffusivity_mm2_per_s": 0.32, "isochoric_heat_capacity_MJ_per_m3_K": 1.36, "heat_carriers": {"median_free_path_nm": 1.5, "median_speed_km_per_s": 1.4, "median_lifetime_ps": 1.2, "percent_of_heat_capacity_that_carries_half_the_heat": 4.5}, "frequency_below_which_heat_is_carried_cm-1": {"50%": 47, "90%": 141}, "percent_of_heat_by_frequency_cm-1": {"0 to 25": 19, "25 to 50": 33, "50 to 75": 19, "75 to 100": 5, "100 to 125": 7, "125 to 150": 8, "150 to 175": 1, "175 to 200": 2, "200 to 225": 3, "over 225": 3}, "percent_of_heat_by_branch": {"1": 13, "2": 18, "3": 13, "4": 12, "5": 3, "6": 3, "7 to 48": 37}, "modes_that_carry_the_most_heat": [{"branch": 2, "at": "q = (0, 1/5, 1/9)", "equivalent_wavevectors": 4, "frequency_cm-1": 18, "speed_km_per_s": 2.3, "lifetime_ps": 7.7, "percent_of_heat": 2.3}, {"branch": 2, "at": "q = (0, 1/5, 0)", "equivalent_wavevectors": 2, "frequency_cm-1": 11, "speed_km_per_s": 1.8, "lifetime_ps": 20, "percent_of_heat": 2.2}, {"branch": 2, "at": "q = (0, 0, 1/9)", "equivalent_wavevectors": 2, "frequency_cm-1": 8, "speed_km_per_s": 1.7, "lifetime_ps": 23, "percent_of_heat": 1.6}, {"branch": 3, "at": "q = (0, 1/5, 0)", "equivalent_wavevectors": 2, "frequency_cm-1": 20, "speed_km_per_s": 3.3, "lifetime_ps": 3.9, "percent_of_heat": 1.5}, {"branch": 4, "at": "q = (0, 1/5, 2/9)", "equivalent_wavevectors": 4, "frequency_cm-1": 40, "speed_km_per_s": 3.2, "lifetime_ps": 3.2, "percent_of_heat": 1.4}, {"branch": 2, "at": "q = (1/5, 0, 1/9)", "equivalent_wavevectors": 4, "frequency_cm-1": 17, "speed_km_per_s": 2.5, "lifetime_ps": 3.2, "percent_of_heat": 1.2}, {"branch": 4, "at": "q = (1/5, 1/5, 2/9)", "equivalent_wavevectors": 8, "frequency_cm-1": 41, "speed_km_per_s": 2.6, "lifetime_ps": 1.8, "percent_of_heat": 1.0}, {"branch": 2, "at": "q = (1/5, 1/5, 1/9)", "equivalent_wavevectors": 8, "frequency_cm-1": 20, "speed_km_per_s": 2.1, "lifetime_ps": 2.1, "percent_of_heat": 1.0}], "heat_capacity_weighted_anharmonic_linewidth_percent_of_frequency": 7.0, "cubic_forces_at_classical_thermal_displacements_percent_of_harmonic": 22, "four_phonon_percent_of_heat_carrying_phonons_scattering": 27, "tunnelling_percent_of_conductivity": 44}, "structure": {"cell": {"a": 10.585, "b": 11.229, "c": 7.64}, "sites": [["K", "4a", 0, 0.2026, 0], ["K", "8b", 0.2235, 0.4698, 0.0091], ["Sb", "4a", 0, 0.2552, 0.5009], ["S", "4a", 0, 0.07, 0.356], ["S", "4a", 0, 0.4106, 0.294], ["S", "8b", 0.1808, 0.2707, 0.6776]], "relaxed_in": "r²SCAN+rVV10", "starting_structure": "a measured one from the Crystallography Open Database"}, "ground_state": {"method": "r²SCAN+rVV10", "program": "dft", "energy_above_hull_meV_per_atom": 0, "magnetic_order": "none"}, "notes_on_the_results": {"notes": ["The conductivity would be 44% higher without four-phonon scattering, and 3% lower in the relaxation-time approximation.", "Our own correction for the longest sound waves, which phono3py's mesh samples poorly, gives 4% of the conductivity.", "The grains' walls are taken to scatter every phonon. The conductivity in grains includes 0.19 W/(m K) of tunnelling, which was calculated again with the walls' scattering added to the modes' widths. The values by axis within one grain include tunnelling.", "Tunnelling isn't calculated again for the mean values without four-phonon scattering and with one isotope of each element, but is held at 0.19 W/(m K).", "By the fitted force constants, the lowest optical mode at Γ is 24 cm⁻¹, with 75% of its kinetic energy on K (51% on K1 and 24% on K2) and 21% on S (21% on S3); and the lowest mode of the waves that double the cell, at q = (0, 0, 1/2), is 21 cm⁻¹, moving the atoms mostly along a, with 59% of its kinetic energy on K (30% on K2 and 29% on K1), 26% on S (16% on S3) and 15% on Sb. Under 40 cm⁻¹ the fit can be off by tens of cm⁻¹, and can hide a weak instability. A mode can be low because its atoms are heavy, so these shares needn't show which atom is held most loosely.", "At 300 K its phonons are strongly damped. Heat then also shifts their frequencies, which is left out, and can change the value by a third or more.", "A separate calculation of its harmonic spectrum, by frozen waves, found no imaginary mode at its own wavevectors."]}, "run_times": {"this_property": ["Drawing of randomly displaced supercells: 1 s on 4 vCPUs (Intel Xeon).", "r²SCAN+rVV10 single point, 90 runs: from 8 s (48 atoms, 6 k-points) to 38 s (80 atoms, 12 k-points) on 16 vCPUs (AMD EPYC), summing to 24 min.", "r²SCAN DFPT permittivity and Born charges with their ground state (16 atoms, 32 k-points, further k-points of its own for the field's response): 96 s on 4 vCPUs (Intel Xeon Platinum 8488C).", "phono3py and FourPhonon, phonon Boltzmann transport with three-phonon scattering and randomly sampled four-phonon processes, after a fit of force constants to given forces (16 atoms, 450 three-phonon q-points): 6.0 min on 16 vCPUs (AMD EPYC).", "Together these used 8.0 vCPU-hours."]}}